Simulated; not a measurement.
{"formula": "AuTaTe5", "space_group": "Cmcm", "property": "optical response and colour of a metal", "method": {"name": "r²SCAN+rVV10", "program": "dft", "known_error": "In our tests on 21 metals, its reflectance near 633 nm missed the measured one by 4 percentage points in the median, but by 19 to 28 in copper, TiN and AuAl₂, and in an earlier test by 38 in VN."}, "notes": ["The spectrum is that of independent particles, without local fields or spin–orbit coupling. The free electrons' damping isn't calculated, but taken as 0.1 eV. The transitions between bands are smeared by 0.1 eV, and their lifetimes, which would smooth peaks and dips, are left out.", "A reflectance is a flat surface's at normal incidence, and the colour is that of its mirror reflection in daylight. They and ε are means over polarisations. The film is free-standing and has that mean ε, and the sunlight is AM1.5G. The sphere is far smaller than the wavelength, and a value for a range is a mean over photon energy.", "Local fields would change ε most for light polarised perpendicular to its layers.", "The lowest plasmon is taken as the first energy at which ε₁ rises through zero with an ε₂ under 2, or under 5 if that zero is sharp. The strongest peak of energy loss can lie far higher. Over 8 eV ε₁ often grazes zero, so the plasmon can be many eV wide, and another zero could have counted. Its energy hasn't been tested against measurement."], "values": {"unscreened_plasma_energy_of_free_electrons_eV": 3.8, "least_unscreened_plasma_energy_over_polarisations_eV": 0.98, "polarisation_of_plasmon_and_onset": "along c", "lowest_plasmon_eV": 17.22, "interband_onset_eV": null, "reflectance_percent": {"450 nm": 38, "550 nm": 47, "633 nm": 52, "650 nm": 52}, "permittivity_at_633_nm": {"ε1": -0.02, "ε2": 15}, "interband_ε2": {"0.5 eV": 24, "0.75 eV": 20, "1 eV": 19, "1.25 eV": 18, "1.5 eV": 15, "2 eV": 14, "3 eV": 10, "5 eV": 9.7}, "plasmonic_quality_−ε1/ε2_at_633_nm": 0.0, "colour_CIELAB": {"L*": 74, "a*": 1, "b*": 10, "C*": 10}, "sunlight_absorbed_by_an_opaque_piece_percent": 50, "daylight_through_a_10_nm_film_percent": 38, "width_of_hyperbolic_range_eV": 0.32, "absorption_of_a_small_sphere_in_water_um2_per_um3": {"400 to 700 nm": 18, "700 to 1350 nm": 5.3}, "mean_interband_ε2_from_800_to_2500_nm": 19}, "structure": {"cell": {"a": 3.803, "b": 13.762, "c": 15.798}, "sites": [["Au", "4a", 0, 0, 0], ["Ta", "4c", 0, 0.5025, 0.25], ["Te", "4c", 0, 0.1578, 0.25], ["Te", "8f", 0, 0.1071, 0.6544], ["Te", "8f", 0, 0.395, 0.5875]], "relaxed_in": "r²SCAN+rVV10", "starting_structure": "a guess, made by putting other elements into another crystal's structure, and relaxing or resizing it with learned potentials"}, "ground_state": {"method": "r²SCAN+rVV10", "program": "dft", "energy_above_hull_meV_per_atom": 0, "magnetic_order": "none"}, "notes_on_the_results": {"notes": ["The free electrons' plasma energy is 3.80 eV (4.2 along a, 1.0 along b and 5.0 along c). The plasmon is given for light polarised along c, where the crystal conducts best. That polarisation's ε₁ first rises through zero at 2.79 eV, but with an ε₂ of 8.6 that is too damped to count as a plasmon. The lowest zero that is sharp, or has little loss, is the plasmon at 17.22 eV.", "For light polarised along c, the ε₂ of the transitions between bands is already over 1 at 0.3 eV, the lowest energy that is looked at, so no onset is given. A clear window, in which it stays under 1 just above the plasmon, is looked for only where the plasmon lies under 5 eV.", "At 633 nm, by axis, ε is −5.3 + 16i along a, 11 + 10i along b and −6.2 + 18i along c. Depending on the polarisation, it reflects 58% along a, 38% along b and 60% along c, a contrast of 21 points by the unrounded values.", "The absorption of a small sphere of it in water has no strong, clear peak between 0.5 and 5 eV, but rises to 51 μm² per μm³ by 5 eV. The sphere's plasmon needs ε₁ near −3.5 and a small ε₂.", "From 0.34 eV to 0.66 eV the crystal is hyperbolic: ε₁ is negative for one polarisation and positive for another, and in both larger in size than ε₂. The loss matters least at 0.44 eV, where ε is −94 + 57i along a, 10 + 4.6i along b and −96 + 65i along c. Its lower end is set by the positive ε₁, and just beyond it ε is 6.3 + 6.9i along b. Its upper end is set by the negative ε₁, and just beyond it ε is −30 + 30i along a."]}, "run_times": {"this_property": ["r²SCAN+rVV10 single point with independent-particle optics (14 atoms, 225 k-points, 235 bands, k·p interpolation between the k-points): 1.8 min on 16 vCPUs (AMD EPYC)."]}}